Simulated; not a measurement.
{"formula": "MgInTe2", "space_group": "R-3m", "property": "relaxed structure and formation energy", "method": {"name": "r²SCAN+rVV10", "program": "dft"}, "notes": ["A learned potential took the relaxation's first steps, and DFT finished it. No distortion of lower symmetry was looked for, except any that an order of spins or orbitals brings, so the crystal may be unstable against one.", "The values with spin–orbit coupling rest on a further run, with no atom moved. All the others leave it out.", "The hull is built from a list of measured and predicted phases of these elements, in the same method. Most of those were relaxed by a learned potential and then loosely by DFT, which in a few left the potential's cell as it was.", "The states at the Fermi level are averaged over about 0.1 eV.", "The formation energy is relative to hcp Mg, fcc In and trigonal Te.", "Our list of phases has no other structure of this formula, so none was compared."], "structure": {"cell": {"a": 4.269, "c": 21.287}, "sites": [["Mg", "3a", 0, 0, 0], ["In", "3b", 0, 0, 0.5], ["Te", "6c", 0, 0, 0.2552]], "relaxed_in": "r²SCAN+rVV10", "before_relaxation": {"source": "a calculated one from the Alexandria database", "space_group": "R-3m", "cell": {"a": 4.325, "c": 21.466}, "sites": [["Mg", "3a", 0, 0, 0], ["In", "3b", 0, 0, 0.5], ["Te", "6c", 0, 0, 0.256]]}}, "values": {"formation_energy_eV_per_atom": -0.658, "energy_above_hull_meV_per_atom": 76, "cohesive_energy_eV_per_atom": 3.03, "band_gap_eV": 0.0, "states_at_fermi_level_per_eV_per_atom": 0.25, "unenhanced_sommerfeld_coefficient_mJ_per_K2_per_mol_of_atoms": 0.6, "density_g_per_cm3": 5.85, "volume_Å3_per_atom": 28.0, "magnetic_order": "none", "formation_energy_with_spin_orbit_eV_per_atom": -0.65, "band_gap_with_spin_orbit_eV": 0.0, "states_at_fermi_level_with_spin_orbit_per_eV_per_atom": 0.26, "dimensions_of_bonding": 3, "is_polar": false, "nearest_neighbours_Å": {"Mg–Te": 2.97, "In–Te": 3.1}, "neighbours": {"Mg": "6 Te at 2.97 Å [MgTe₆ octahedron]", "In": "6 Te at 3.10 Å [InTe₆ octahedron, angles 87 to 93°]", "Te": "3 Mg at 2.97 Å and 3 In at 3.10 Å"}, "lowest_mixture_of_other_formulas": [{"formula": "InTe", "space_group": "R3m", "share_of_atoms": 0.5, "formation_energy_eV_per_atom": -0.439, "structure_is_by_analogy": true}, {"formula": "MgTe", "space_group": "P6_3mc", "share_of_atoms": 0.5, "formation_energy_eV_per_atom": -1.029, "structure_is_from": "the Materials Project"}], "energy_above_that_mixture_meV_per_atom": 76}, "notes_on_the_results": {"notes": ["Through its 6 Te, Mg shares edges with 6 Mg and 6 In, and corners with 6 In. Through its 6 Te, In shares edges with 6 Mg and 6 In, and corners with 6 Mg.", "No moments survive from a start with parallel spins."], "on_the_method": {"known_error": "On compounds with a large volume per atom in our tests, it missed measured formation enthalpies by 0.06 eV per atom and volumes by 1.7% on average. Its competing phases and elements may have used any of our builds. Put on one zero, their energies agreed within 0.13 meV per atom in nine of ten, but about one magnetic run in fifty ended in another state."}}, "run_times": {"relaxation_and_ground_state": ["The learned potential PET-MAD, first guess at the structure, which DFT may not use (4 atoms): 18 s on 4 vCPUs (AMD EPYC).", "r²SCAN+rVV10 single point, 3 runs (4 atoms): from 6 s (256 k-points, light settings) to 9 s (256 k-points, spin-polarised, light settings) on 4 vCPUs (Intel Xeon), summing to 24 s.", "r²SCAN+rVV10 relaxation (4 atoms, 392 k-points, 5 steps): 14 s on 4 vCPUs (Intel Xeon).", "r²SCAN+rVV10 relaxation (4 atoms, 2,048 k-points, 5 steps): 13 s on 16 vCPUs (AMD EPYC).", "r²SCAN+rVV10 single point with band energies (4 atoms, 500 k-points, bands at 213 k-points): 8 s on 4 vCPUs (AMD EPYC).", "r²SCAN+rVV10 single point with density of states (4 atoms, 1,372 k-points): 19 s on 4 vCPUs (Intel Xeon).", "r²SCAN+rVV10+SOC single point with density of states (4 atoms, 1,372 k-points): 20 s on 16 vCPUs (Intel Xeon).", "Together these used 14 vCPU-minutes."]}}